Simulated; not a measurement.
{"formula": "NiRh2Pd", "space_group": "P4/mmm", "property": "electric field gradients and quadrupole couplings", "method": {"name": "r²SCAN", "program": "our DFT code", "known_error": "In our tests on 74 crystals, none a known magnet or with a U, 83 quadrupole couplings lay typically 10% from the measured ones, but small ones can be far off, and in four salts with nearly degenerate d orbitals Fe's Mössbauer splittings were mostly 1.6 to 3 times too large."}, "notes": ["The gradients are for atoms at rest. Vzz is the tensor's principal value of largest size. A coupling is the size of eQVzz/h, for the isotope's tabulated quadrupole moment Q (Stone, IAEA, INDC(NDS)-0833, 2021).", "The gradient at Pd is what is left of large parts that cancel. In our repeats of gradients over 0.3 × 10²¹ V/m² that passed our other checks, our DFT code's and VASP's sizes differed by over a quarter at 3 of 36 sites of Pd and 12 of 55 of Pt.", "The gradient at Ni is less sure than the known error says. In our repeats of gradients over 0.3 × 10²¹ V/m² that passed our other checks, our DFT code's and VASP's sizes differed by over a quarter at 17 of 48 sites of Ni and 12 of 44 of Ir, against 4% of all others.", "The gradients are those of the magnetic state, whose order, uneven filling of the orbitals or slight distortion can give a site a gradient or an asymmetry that the structure's symmetry forbids. Where it makes a site's atoms differ, the largest is given. An NQR line leaves out the hyperfine field of that order, which would split it.", "The remaining notes are on the crystal's structure and ground state.", "r²SCAN can give a metal moments that are too large, or that the real one lacks, and can choose the wrong order."], "caution": "Some of these results are doubtful; see the notes after them.", "values": {"sites": {"Ni": {"Vzz_1e21_V_per_m2": -3.71, "asymmetry": 0.0, "Vzz_axis": "along c", "isotope": "61Ni", "quadrupole_coupling_size_MHz": 14.5, "highest_NQR_line_MHz": 7.27}, "Rh": {"Vzz_1e21_V_per_m2": -1.42, "asymmetry": 0.0}, "Pd": {"Vzz_1e21_V_per_m2": 0.68, "asymmetry": 0.0, "isotope": "105Pd", "quadrupole_coupling_size_MHz": 10.9, "highest_NQR_line_MHz": 3.26}}}, "structure": {"cell": {"a": 2.666, "c": 7.589}, "sites": [["Ni", "1a", 0, 0, 0], ["Rh", "2h", 0.5, 0.5, 0.233], ["Pd", "1b", 0, 0, 0.5]], "relaxed_in": "r²SCAN", "starting_structure": "a calculated one from the Alexandria database"}, "ground_state": {"method": "r²SCAN", "program": "our DFT code", "energy_above_hull_meV_per_atom": 75, "magnetic_order": "ferromagnetic", "kind_of_order_is_decided_in_this_method": false}, "notes_on_the_results": {"notes": ["By Löwdin's projections, Ni's d orbitals hold 8.67 electrons, and dxy + dx²−y² − (dxz + dyz)/2 − dz² is −0.06, with z along the axis of Vzz. These counts move charge from anions to cations, so they compare only between sites with like neighbours, and to about 0.03 electron. A positive imbalance makes Vzz more positive, but uneven p orbitals, which aren't counted, often outweigh it.", "At Rh and Pd, a coarser mesh of k-points may change the gradient by up to a quarter, or by 0.04 × 10²¹ V/m² where it is small.", "The remaining notes are on the crystal's structure and ground state.", "The magnetic order is undecided, since the lowest states are too close to rank with confidence.", "The ground state leaves out spin–orbit coupling, which is strong on Rh, and can change or remove the moments, and with them the order and any gap."]}, "run_times": {"this_property": ["Our DFT code, r²SCAN single point with electric field gradients, 2 runs (4 atoms, spin-polarised): 62 s (7,168 k-points) and 90 s (18,000 k-points) on 16 vCPUs (AMD EPYC).", "Our DFT code, r²SCAN single point (4 atoms, 3,888 k-points, spin-polarised): 2.8 min on 4 vCPUs (Intel Xeon).", "Together these used 52 vCPU-minutes."]}}